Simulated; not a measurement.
{"property": "migration barrier of a dopant or an impurity", "host": "Rh", "host_structure": "fcc", "guest": "Cu", "defect": "Cu on a site of Rh, paired with a vacancy of Rh", "definition": "The highest point of the lowest path that was found on which the guest can travel without end in at least one direction, counted from the defect's lowest form (a form is a relaxed local minimum). As for diffusion in equilibrium, the path needn't pass through that form, though a guest that starts there has to get out of it first. Only paths on which the vacancy stays within 3.9 Å of the guest's site count, so the path has any way that the vacancy needs round the guest as well as their exchange. It leaves out the energy to form the vacancy.", "method": "Plane-wave PAW DFT in our DFT code, on the host's r²SCAN lattice, with the supercell fixed and all atoms free. Forms were relaxed from many starts and joined by climbing-image elastic bands, in r²SCAN at 420 eV, in 108 sites with 2×2×2 k-points. In all it took 7 relaxations and 8 bands in r²SCAN. r²SCAN's barrier is from single points on the deciding structures, at 520 eV with 4×4×4 k-points. It has no spin polarisation. There is no zero-point, thermal, spin–orbit or added dispersion term.", "known_errors": "r²SCAN missed 10 measured activation energies of solutes in Cu and Al by 0.23 eV on average (at worst 0.56 too low). No other host was checked. The search can miss a lower form or path. A second one, with other random starts and twice the effort, moved 3 of 97 barriers by over 0.1 eV. VASP, on the same structures, came within 0.02 eV of 18 r²SCAN barriers of closed-shell defects in hosts with a gap, on average, and 0.11 at worst.", "migration_barrier_eV": {"r2SCAN": 1.61}, "r2SCAN_barrier_is_for_travel": "in all three dimensions", "highest_hop_in_which_the_guest_moves": {"top_over_the_lowest_form_eV": {"r2SCAN": 0.9}, "top_over_its_own_lower_end_in_r2SCAN_as_relaxed_eV": 0.85}, "diffusion_by_thermal_vacancies": {"about": "The activation energy is the formation energy, less the binding (positive if they attract), plus the migration barrier, all in r²SCAN.", "r2SCAN_vacancy_formation_eV": 1.81, "r2SCAN_binding_of_the_lowest_pair_eV": -0.01, "r2SCAN_activation_energy_eV": 3.43}, "directions": {"about": "These are r²SCAN's as relaxed, and those by extent count from form A. Directions and planes are in the conventional cell, and stand for their equivalents, which together may span more dimensions than one path does. All but the lowest had a lighter search, and so are upper bounds.", "r2SCAN_barriers_by_extent_of_travel_eV": {"in all three dimensions": 1.51}}, "path": {"about": "Structures and energies here are r²SCAN's as relaxed, before the final single points, and energies count from form A. A letter stands for all of a form's copies by symmetry, and a hop may be taken either way. Up to five of the lowest forms are listed, with those on the path. Other atoms than those named may lie well off their sites.", "forms": {"A": {"r2SCAN_energy_eV": 0.0, "is": "Cu on a site of Rh, with a site of Rh empty 2.7 Å from its own. Nearest to the guest are 11 Rh at 2.64 to 2.74 Å."}, "B": {"r2SCAN_energy_eV": 0.04, "is": "Cu on a site of Rh, with a site of Rh empty 3.8 Å from its own. Nearest to the guest are 12 Rh at 2.67 to 2.69 Å."}}, "hops": [{"hop": 1, "between": ["A", "A"], "largest_moves": "Rh by 2.6 Å", "r2SCAN_energies_along_it_eV": [0.0, 0.35, 1.19, 1.51, 1.31, 0.77, 0.24, 0.0], "is_the_highest": true}, {"hop": 2, "between": ["A", "A"], "largest_moves": "Cu by 2.6 Å", "r2SCAN_energies_along_it_eV": [0.0, 0.24, 0.7, 0.85, 0.68, 0.27, 0.0]}], "a_sequence_of_hops_that_repeats": [1, 2], "at_the_highest_saddle": "Nearest to the guest are 11 Rh at 2.42 to 2.84 Å."}, "r2SCAN_as_relaxed_by_sites_in_the_supercell_eV": {"108": 1.51}, "structures": {"about": "The cells are the host's r²SCAN ones. The atoms are those within 4.5 Å of the guest, in Å from it, as r²SCAN relaxed them. The saddle needn't lie beside the lowest form.", "space_group": "Fm-3m (225)", "conventional_cell_ang": [[3.8, 0.0, 0.0], [0.0, 3.8, 0.0], [0.0, 0.0, 3.8]], "supercell_ang": [[0.0, 0.0, 11.4], [11.4, 0.0, 0.0], [0.0, 11.4, 0.0]], "lowest_form": ["Cu 0.00 0.00 0.00", "Rh 1.85 -0.02 1.88", "Rh 1.85 -0.02 -1.88", "Rh -0.02 1.86 -1.88", "Rh -0.02 1.86 1.88", "Rh 1.85 -1.92 0.00", "Rh -1.92 1.85 0.00", "Rh -0.05 -1.93 -1.89", "Rh -0.04 -1.93 1.89", "Rh -1.94 -0.04 1.89", "Rh -1.94 -0.04 -1.89", "Rh -1.94 -1.94 0.00", "Rh 3.72 -0.01 0.00", "Rh -0.02 3.72 0.00", "Rh -0.04 -0.04 3.79", "Rh -0.04 -0.04 -3.79", "Rh -0.04 -3.83 0.00", "Rh -3.84 -0.04 0.00"], "highest_saddle": ["Cu 0.00 0.00 0.00", "Rh 2.00 0.97 -0.97", "Rh -1.75 -1.86 -0.06", "Rh -1.75 0.06 1.86", "Rh 0.17 -1.84 1.84", "Rh -1.73 0.06 -1.98", "Rh -1.73 1.98 -0.06", "Rh 0.19 1.97 1.80", "Rh 0.19 -1.80 -1.97", "Rh 2.07 -1.74 -0.12", "Rh 2.07 0.12 1.74", "Rh 0.06 2.01 -2.01", "Rh -3.62 0.07 -0.07", "Rh 0.19 -3.71 -0.07", "Rh 0.19 0.07 3.71", "Rh 0.19 3.84 -0.06", "Rh 0.19 0.06 -3.84", "Rh 4.09 0.03 -0.03", "Rh -3.62 -1.84 1.84"]}, "warnings_in_any_run_including_those_set_aside": {"cutoff_below_recommended": "The cutoff of 420 eV is below the recommended 500 eV."}, "run_times": ["a stretch of the search, which is many r²SCAN relaxations and elastic bands, in our DFT code (107 atoms): 6,737 s on 16 vCPUs (AMD EPYC).", "r²SCAN single point, at the higher cutoff and on the finer mesh, in our DFT code, 4 runs (107 atoms): 367 to 486 s each on 16 vCPUs (AMD EPYC).", "r²SCAN relaxation and single point of a cell without the pair, in our DFT code, 3 runs (107 to 108 atoms): 448 to 512 s each on 16 vCPUs (AMD EPYC)."]}